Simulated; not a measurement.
{"formula": "KAgScCl6", "space_group": "C2", "property": "band gap", "method": {"name": "HSE06, without phonons or spin–orbit coupling", "program": "dft", "known_error": "We have no test on such magnets, and in our tests on 44 magnetic insulators of 3d metals HSE06 missed the measured gap by 0.7 eV on average."}, "notes": ["Whether the gap is direct is judged in the zone of the magnetic cell, which is twice as large as the crystal's primitive cell and folds its bands.", "The remaining notes are on the crystal's structure and ground state.", "r²SCAN+rVV10 can choose the wrong magnetic order, or give one to a crystal that really has none."], "caution": "The crystal's structure or ground state is in some doubt; see the notes after the results.", "values": {"band_gap_eV": 1.54, "gap_type": "indirect", "least_direct_gap_eV": 1.69, "sizes_of_the_largest_moments_within_atomic_spheres_μB": {"Ag": 0.43, "Cl": 0.13}}, "structure": {"cell": {"a": 6.912, "b": 10.976, "c": 6.606, "beta": 94.36}, "sites": [["K", "2a", 0, 0, 0], ["Ag", "2b", 0, 0.3182, 0.5], ["Sc", "2b", 0, 0.662, 0.5], ["Cl", "4c", 0.1199, 0.4849, 0.726], ["Cl", "4c", 0.1658, 0.7966, 0.7432], ["Cl", "4c", 0.1968, 0.1617, 0.6936]], "relaxed_in": "r²SCAN+rVV10", "starting_structure": "a calculated one from the Alexandria database"}, "ground_state": {"method": "r²SCAN+rVV10", "program": "dft", "energy_above_hull_meV_per_atom": 43, "band_gap_eV": 0.58, "magnetic_order": "antiferromagnetic", "kind_of_order_is_decided_in_this_method": false}, "notes_on_the_results": {"notes": ["The remaining notes are on the crystal's structure and ground state.", "The magnetic order is undecided, since the lowest states are too close to rank with confidence.", "The gap depends on the order: in r²SCAN+rVV10 and on the same k-points, another state, with a net moment of 1.0 μB per formula unit, has a gap that is 0.08 eV narrower."]}, "run_times": {"this_property": ["HSE06 single point with band energies (18 atoms, 18 k-points, bands at 5 k-points, spin-polarised): 1.9 min on 16 vCPUs (Intel Xeon)."]}}